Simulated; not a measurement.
{"formula": "PdSbS", "space_group": "Pca2_1", "property": "optical response and colour of a metal", "method": {"name": "r²SCAN", "program": "dft", "known_error": "In our tests on 21 metals, its reflectance near 633 nm missed the measured one by 4 percentage points in the median, but by 19 to 28 in copper, TiN and AuAl₂, and in an earlier test by 38 in VN."}, "notes": ["The spectrum is that of independent particles, without local fields or spin–orbit coupling. The free electrons' damping isn't calculated, but taken as 0.1 eV. The transitions between bands are smeared by 0.1 eV, and their lifetimes, which would smooth peaks and dips, are left out.", "A reflectance is a flat surface's at normal incidence, and the colour is that of its mirror reflection in daylight. They and ε are means over polarisations. The film is free-standing and has that mean ε, and the sunlight is AM1.5G. The sphere is far smaller than the wavelength, and a value for a range is a mean over photon energy. The dip is the lowest clear local minimum from 390 to 750 nm, and its place is only rough.", "The lowest plasmon is taken as the first energy at which ε₁ rises through zero with an ε₂ under 2, or under 5 if that zero is sharp. The strongest peak of energy loss can lie far higher. Over 8 eV ε₁ often grazes zero, so the plasmon can be many eV wide, and another zero could have counted. Its energy hasn't been tested against measurement."], "values": {"unscreened_plasma_energy_of_free_electrons_eV": 3.04, "least_unscreened_plasma_energy_over_polarisations_eV": 2.65, "polarisation_of_plasmon_and_onset": "along c", "lowest_plasmon_eV": 18.24, "interband_onset_eV": null, "reflectance_percent": {"450 nm": 44, "550 nm": 48, "633 nm": 49, "650 nm": 49}, "permittivity_at_633_nm": {"ε1": 4.7, "ε2": 18}, "dip_in_reflectance": {"wavelength_nm": 480, "reflectance_percent": 42}, "interband_ε2": {"0.5 eV": 39, "0.75 eV": 29, "1 eV": 14, "1.25 eV": 14, "1.5 eV": 16, "2 eV": 18, "3 eV": 17, "5 eV": 6.8}, "colour_CIELAB": {"L*": 74, "a*": 2, "b*": 4, "C*": 4}, "sunlight_absorbed_by_an_opaque_piece_percent": 51, "daylight_through_a_10_nm_film_percent": 28, "width_of_hyperbolic_range_eV": 0.0, "absorption_of_a_small_sphere_in_water_um2_per_um3": {"400 to 700 nm": 14, "700 to 1350 nm": 6.1}, "mean_interband_ε2_from_800_to_2500_nm": 21}, "structure": {"cell": {"a": 6.234, "b": 6.195, "c": 6.315}, "sites": [["Pd", "4a", 0.0062, 0.2372, 0], ["Sb", "4a", 0.1146, 0.6359, 0.117], ["S", "4a", 0.1165, 0.1329, 0.3912]], "relaxed_in": "r²SCAN", "starting_structure": "a calculated one from the Alexandria database"}, "ground_state": {"method": "r²SCAN", "program": "dft", "energy_above_hull_meV_per_atom": 29, "magnetic_order": "none"}, "notes_on_the_results": {"notes": ["The free electrons' plasma energy is 3.04 eV (2.8 along a, 2.6 along b and 3.6 along c). The plasmon is given for light polarised along c, where the crystal conducts best. That polarisation's ε₁ first rises through zero at 0.98 eV, but with an ε₂ of 15 that is too damped to count as a plasmon. The lowest zero that is sharp, or has little loss, is the plasmon at 18.24 eV.", "Up to 8 eV, the mean ε₂ of the transitions between bands has local peaks of 20 at 1.8 eV, 17 at 3.0 eV and 5.9 at 7.2 eV. For light polarised along c, the ε₂ of the transitions between bands is already over 1 at 0.3 eV, the lowest energy that is looked at, so no onset is given. A clear window, in which it stays under 1 just above the plasmon, is looked for only where the plasmon lies under 5 eV.", "At 633 nm, depending on the polarisation, it reflects 46% along a, 50% along b and 50% along c, a contrast of 4 points.", "Between 0.5 and 5 eV, a small sphere of it in water absorbs with its most prominent peak at 1.06 eV, where its cross-section for each volume is 6.9 μm² per μm³ and ε is −2.8 + 13i for the polarisation that absorbs most. By 5 eV that cross-section has risen further, to 68. The sphere's plasmon needs ε₁ near −3.5 and a small ε₂.", "From 5.76 eV to 6.24 eV, ε₁ is negative for one polarisation and positive for another, and that is the widest of several such stretches. But to count as hyperbolic it has to be larger in size than ε₂ in both, and no such range is 0.05 eV wide. Within that stretch it comes nearest at 6.06 eV, where ε is 0.19 + 5.6i along a, −0.19 + 5.6i along b and −0.14 + 5.3i along c.", "The remaining notes are on the crystal's structure and ground state.", "The crystal lies 29 meV per atom above another structure of this formula, one from the Materials Project in space group P2_13."]}, "run_times": {"this_property": ["r²SCAN single point with independent-particle optics (12 atoms, 250 k-points, 170 bands, k·p interpolation between the k-points): 6.7 min on 4 vCPUs (Intel Xeon)."]}}